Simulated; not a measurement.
{"formula": "SrPb2MgCl8", "space_group": "P2/m", "property": "Bader charges", "method": {"name": "r²SCAN+rVV10, with Bader's analysis of the density", "program": "our DFT code", "known_error": "In our tests on over 100 crystals, our DFT code's and VASP's mean charges of an element differed by 0.01 e in the median, and by about 0.3 e at most, in perchlorates, where our DFT code's match a calculation with all the electrons."}, "notes": ["Sites are numbered by element in the order of the structure's list, and are given only where an element's atoms differ by 0.05 e or more.", "A Bader charge is not an oxidation state: in a salt it's usually smaller, and in an alloy it also counts how the atoms share the space.", "Our own script averages the atoms' charges, and gives any maximum of the density on a bond between two like atoms of a non-metal or metalloid to those atoms.", "The values leave out spin–orbit coupling.", "The remaining notes are on the crystal's structure and ground state.", "Without spin–orbit coupling, the gap in r²SCAN+rVV10 of a halide of Tl or Pb is typically about 10% too narrow.", "With spin–orbit coupling a gap in r²SCAN+rVV10 is usually too narrow, so it needn't be nearer the real one than the gap without."], "structure": {"cell": {"a": 6.307, "b": 8.394, "c": 6.526, "beta": 90.26}, "sites": [["Sr", "1a", 0, 0, 0], ["Pb", "2l", 0.5, 0.2653, 0.5], ["Mg", "1b", 0, 0.5, 0], ["Cl", "2m", 0.2531, 0, 0.6389], ["Cl", "2n", 0.2211, 0.5, 0.6781], ["Cl", "4o", 0.2315, 0.279, 0.1402]], "relaxed_in": "r²SCAN+rVV10", "starting_structure": "a calculated one from the Alexandria database"}, "values": {"mean_charges_e": {"Sr": 1.64, "Pb": 1.35, "Mg": 1.75, "Cl": -0.76}, "charges_of_unlike_sites_e": {"Cl1": -0.72, "Cl2": -0.74, "Cl3": -0.79}, "mean_basin_volumes_Å3": {"Sr": 19.3, "Pb": 24.0, "Mg": 5.7, "Cl": 33.5}}, "ground_state": {"method": "r²SCAN+rVV10", "program": "our DFT code", "energy_above_hull_meV_per_atom": 77, "magnetic_order": "none"}, "run_times": {"this_property": ["Our DFT code, r²SCAN+rVV10 single point with Bader charges (12 atoms, 108 k-points): 10 s on 16 vCPUs (Intel Xeon)."]}}